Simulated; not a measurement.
{"formula": "Rb2KInF6", "space_group": "Fm-3m", "property": "Seebeck coefficient against doping and temperature", "of": {"carriers": "electrons"}, "method": {"name": "Boltzmann equation at a constant relaxation time, on r²SCAN's bands with spin–orbit coupling", "program": "The DFT code and BoltzTraP2 26.3.1", "known_error": "In our only tests with gaps over 1 eV in r²SCAN, on three oxides and TiCoSb, whose gaps reach 2.2 eV, it fell short of all 14 measured coefficients, typically by a third."}, "notes": ["BoltzTraP2 interpolated the bands from 59 k-points that symmetry leaves distinct, and misses further points near the edges by about 2 meV.", "Each mass is that of one parabolic band with as many electrons and the same conductivity or Seebeck coefficient.", "While one sign of carrier conducts, the coefficient depends on how the relaxation time changes with energy, and not on its length. The second set of values has scattering in proportion to the density of states, which in doped crystals missed measurements by more, nearly always falling short, and sometimes had the wrong sign.", "The highest power factor is sought among the dopings of 10¹⁷ to 10²¹ per cm³ that give the coefficient the carriers' own sign, and leave the Fermi level within 0.5 eV of the gap.", "Doping only moves the Fermi level in the static crystal's bands, which is crude at 10²¹ per cm³. Phonon drag and polarons are left out, and whether the crystal can be so doped or so heated isn't calculated.", "The remaining notes are on the crystal's structure and ground state.", "A real form can lie above another if it is made at high pressure or temperature. DFT can also misrank two forms, as r²SCAN puts rutile above anatase, and hcp Co above bcc.", "The gap of a halide in r²SCAN is typically 25 to 35% too narrow, by our tests."], "caution": "Some of these results are doubtful; see the notes after them.", "values": {"net_doping_per_cm3": [1e+18, 1e+19, 1e+20, 1e+21], "seebeck_coefficient_microvolt_per_K": {"300 K": [-418, -226, -75, null], "600 K": [-508, -312, -135, null], "900 K": [-561, -364, -178, null]}, "seebeck_coefficient_with_scattering_by_density_of_states_microvolt_per_K": {"300 K": [-368, -182, -50, null], "600 K": [-459, -265, -97, null], "900 K": [-511, -315, -134, null]}, "conductivity_over_relaxation_time_1e18_per_ohm_m_s": {"300 K": [0.05, 0.5, 4.8, null], "600 K": [0.049, 0.49, 4.7, null], "900 K": [0.047, 0.47, 4.6, null]}, "fermi_level_above_the_conduction_band_bottom_eV": {"300 K": [-0.06, 0.01, 0.13, null], "600 K": [-0.17, -0.05, 0.12, null], "900 K": [-0.31, -0.13, 0.09, null]}, "conductivity_mass_in_electron_masses": {"300 K": [0.56, 0.57, 0.58, null], "600 K": [0.58, 0.58, 0.6, null], "900 K": [0.59, 0.6, 0.61, null]}, "seebeck_mass_in_electron_masses": {"300 K": [0.56, 0.56, 0.56, null], "600 K": [0.56, 0.56, 0.56, null], "900 K": [0.56, 0.56, 0.57, null]}, "highest_power_factor_over_relaxation_time_1e10_W_per_m_K2_s": {"300 K": 3.1, "600 K": 8.6, "900 K": 15}, "doping_at_that_power_factor_per_cm3": {"300 K": 4e+19, "600 K": 1e+20, "900 K": 2e+20}, "seebeck_coefficient_at_that_power_factor_microvolt_per_K": {"300 K": -131, "600 K": -135, "900 K": -138}, "gap_of_these_bands_eV": 6.27}, "structure": {"cell": {"a": 9.121}, "sites": [["Rb", "8c", 0.25, 0.25, 0.25], ["K", "4a", 0, 0, 0], ["In", "4b", 0.5, 0.5, 0.5], ["F", "24e", 0.2729, 0, 0]], "relaxed_in": "r²SCAN", "starting_structure": "a measured one from the Crystallography Open Database"}, "ground_state": {"method": "r²SCAN", "program": "dft", "energy_above_hull_meV_per_atom": 15, "magnetic_order": "none"}, "notes_on_the_results": {"notes": ["The bands have a gap of 6.27 eV, against a gap of 6.27 eV without spin–orbit coupling.", "Within 0.3 eV of their bottom, the conduction bands have minima at Γ (one valley).", "A null Seebeck coefficient at one doping is where the Fermi level would lie over 0.5 eV beyond the gap, which wasn't calculated.", "The remaining notes are on the crystal's structure and ground state.", "The crystal lies 15 meV per atom above another structure of this formula, a measured one (COD 1529484) in space group P2_1/c."]}, "run_times": {"this_property": ["r²SCAN+SOC single point with band energies, 2 runs (10 atoms, 4×4×4 k-mesh): 6 s (bands at 16 k-points) and 19 s (bands at 72 k-points) on 16 vCPUs (Intel Xeon).", "r²SCAN+SOC single point with band energies (10 atoms, 4×4×4 k-mesh, bands at 7 k-points): 17 s on 4 vCPUs (Intel Xeon).", "BoltzTraP2, band interpolation and Boltzmann transport (10 atoms, 15 bands, 59 irreducible k-points): 6 s on 4 vCPUs (Intel Xeon).", "BoltzTraP2, band interpolation and search for valleys (10 atoms, 15 bands, 59 irreducible k-points): 2 s on 4 vCPUs (Intel Xeon).", "Together these used 8.3 vCPU-minutes."]}}